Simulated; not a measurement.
{"formula": "GaTeI", "space_group": "Pmn2_1", "property": "one free layer's structure and bands, and the energy to peel it off the crystal", "method": {"name": "r²SCAN+rVV10, with HSE06 for the gap that is marked so", "program": "dft", "known_error": "In our tests its exfoliation energies lay within the wide scatter of measurements for three crystals and 35% under the one measurement for a fourth, the gaps of 11 monolayers were on average a fifth narrower than tunnelling spectra give on a substrate (which itself narrows them), and the ionisation energies of three dichalcogenides were within 0.15 eV of the usual values on a substrate, so that with the narrow gaps their affinities came out 0.4 to 0.6 eV too large, while wide-gap BN's ionisation energy was 1.5 eV too small. Those tests were all without HSE06."}, "notes": ["X lies along the layer's a, and Y along its b.", "The layer's other figures leave out spin–orbit coupling.", "The shortest contact between the crystal's layers is Te–I.", "The layer was relaxed with about 14 Å of vacuum between its images, keeping its symmetry, and wasn't tested for distortions or unstable vibrations. Its cell is converged to about 0.3% by its stress, with any steps made between relaxations in fixed cells.", "The space group and the ground state are the bulk crystal's, as are the sizes of the errors in the later notes, though their warnings about the method hold for the layer too.", "The remaining notes are on the crystal's structure and ground state.", "The gap in r²SCAN+rVV10 is typically 20 to 30% too narrow, by our tests.", "With spin–orbit coupling a gap in r²SCAN+rVV10 is usually too narrow, so it needn't be nearer the real one than the gap without."], "caution": "Some of these results are doubtful; see the notes after them.", "values": {"exfoliation_energy_meV_per_Å2": 15.3, "exfoliation_energy_meV_per_atom": 63, "layer_band_gap_eV": 2.02, "layer_gap_is_direct": false, "layer_least_direct_gap_eV": 2.2, "layer_valence_top_at": "Γ", "layer_conduction_bottom_at": "a point 0.9 of the way from Γ to Y", "layer_band_gap_hse06_eV": 2.54, "layer_band_gap_with_spin_orbit_eV": 1.83, "layer_ionisation_energy_eV": 6.04, "layer_electron_affinity_eV": 4.02, "layer_magnetic_order": "none", "layer_thickness_between_outermost_nuclei_Å": 6.15, "layer_strain_when_freed_percent": {"least": 0.1, "greatest": 0.2}, "layer_spacing_in_the_crystal_Å": 8.44, "shortest_contact_between_layers_Å": 4.09}, "structure": {"free_layer": {"layer_group_in_its_standard_setting": "pm2_1n", "cell": {"a": 4.16, "b": 5.975, "gamma": 90.0}, "columns": ["element", "x", "y", "height_Å"], "atoms": [["Ga", 0.0, 0.1114, -0.968], ["Ga", 0.5, 0.6113, 0.968], ["Te", 0.5, 0.3847, -1.282], ["Te", 0.0, 0.8847, 1.282], ["I", 0.0, 0.8772, -3.073], ["I", 0.5, 0.3772, 3.073]], "relaxed_in": "r²SCAN+rVV10"}, "bulk_crystal": {"cell": {"a": 4.151, "b": 8.437, "c": 5.968}, "sites": [["Ga", "2a", 0, 0.1152, 0], ["Te", "2a", 0, 0.8476, 0.2257], ["I", "2a", 0, 0.3629, 0.2396]], "relaxed_in": "r²SCAN+rVV10", "starting_structure": "a calculated one from the Alexandria database"}}, "ground_state": {"method": "r²SCAN+rVV10", "program": "dft", "energy_above_hull_meV_per_atom": 0, "magnetic_order": "none"}, "notes_on_the_results": {"notes": ["Where the edges lie is less sure than the gap, since other valleys may come close.", "In HSE06, by the DFT code, at the same positions and without spin–orbit coupling, the layer's gap is 2.54 eV, indirect by 0.16 eV. The crystal's gap in HSE06 is 2.27 eV.", "In the DFT code's r²SCAN+rVV10, the layer's gap is 1.83 eV with spin–orbit coupling and 2.02 eV without."]}, "run_times": {"this_property": ["r²SCAN+rVV10 single point, 6 runs (6 atoms): from 9 s (24 k-points, cell with vacuum) to 22 s (96 k-points) on 4 vCPUs (Intel Xeon), summing to 84 s.", "r²SCAN+rVV10 relaxation in a fixed cell, 4 runs (6 atoms, 24 k-points, cell with vacuum): from 17 s (4 steps) to 22 s (5 steps) on 4 vCPUs (Intel Xeon), summing to 80 s.", "r²SCAN+rVV10 single point with band energies, 6 runs (6 atoms, cell with vacuum): from 13 s (20 k-points, bands at 12 k-points) to 37 s (24 k-points, bands at 43 k-points) on 4 vCPUs (Intel Xeon), summing to 2.6 min.", "HSE06 single point with band energies (6 atoms, 24 k-points, bands at 3 k-points, cell with vacuum): 21 s on 32 vCPUs (Intel Xeon).", "HSE06 single point with band energies (6 atoms, 64 k-points, bands at 3 k-points): 36 s on 16 vCPUs (Intel Xeon).", "r²SCAN+rVV10+SOC single point with band energies, 2 runs (6 atoms, 18 k-points, cell with vacuum): 7 s (with a search for the band edges over many further k-points) and 10 s (bands at 13 k-points) on 16 vCPUs.", "Together these used 47 vCPU-minutes."]}}